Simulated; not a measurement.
{"series": "Core levels after a step on bare Cu(111): MoO₂Cl₂ dissociates at its bond to L", "what_changes": "which ligand L reacts", "about": "These values are gathered from the members' own records, and the series may have further members that aren't given here. A pair of members is compared in the methods that have both. The methods disagree on it if two put it in opposite orders, each by more than any stated margin, and it's otherwise too close to tell if one is within that margin. Signs are counted likewise. A percentage is null where the mean size is within the margin. Agreement between methods doesn't show that they're right.", "quantities": [{"quantity": "Mo 3d5/2 binding energy from the Fermi level, in eV", "methods_and_checks": ["Plane-wave PAW DFT in VASP 6.6.1, as the difference of total energies with and without a core hole, corrected on a surface for the hole's periodic images. Each functional takes the same structure, which r²SCAN+rVV10 in our DFT code relaxed, mostly from a learned potential's proposal. Each element's binding energies are tied to one measured line, so the functionals' agreement on their size shows little, and it's their changes between members that test them. The runs have a frozen core, and on our test molecules r²SCAN's 2p shifts of Al, Si, P and S were on average 6 to 7% larger than all-electron PySCF's, by up to 0.6 eV, and some metals' were off by as large a share or more. A small shift whose initial- and final-state parts nearly cancel can be off by a larger one. A member with unlike atoms of an element gives the sort that its note names. Unless the quantity names an element, that atom can be of another element from one member to the next, as the one that binds comes first. Outside metals each face has its own zero, its vacuum level, so a change of binding energy between faces includes that of their potentials, and spectra wouldn't show it as it stands. Members can differ in their site and coverage, and their own records have the known errors."], "members": [{"member": "Cl", "note": "3d5/2 of Mo in ClMoO2, bonded to 2 O and Cl, and to Cu of the surface; its sort is unchecked against measurements", "r²SCAN": 229.56, "RPBE": 229.39, "PBEsol": 229.37}, {"member": "O", "note": "3d5/2 of Mo in Cl2MoO, bonded to O and 2 Cl, and to 4 Cu of the surface; its own record has a doubt; its sort is unchecked against measurements", "r²SCAN": 228.93, "RPBE": 228.83, "PBEsol": 228.85}], "agreement": {"margin": 0.1, "all methods": {"on_each_member's_sign": {"agree": 2, "disagree": 0}, "on_each_pair's_order": {"agree": 1, "disagree": 0}}, "RPBE against r²SCAN": {"on_each_member's_sign": {"agree": 2, "disagree": 0}, "on_each_pair's_order": {"agree": 1, "disagree": 0}, "mean_difference": -0.135, "mean_absolute_difference_as_percent_of_the_mean_size": 0.1, "mean_absolute_difference_in_changes_between_members_as_percent_of_their_mean_size": 11.1}, "PBEsol against r²SCAN": {"on_each_member's_sign": {"agree": 2, "disagree": 0}, "on_each_pair's_order": {"agree": 1, "disagree": 0}, "mean_difference": -0.135, "mean_absolute_difference_as_percent_of_the_mean_size": 0.1, "mean_absolute_difference_in_changes_between_members_as_percent_of_their_mean_size": 17.5}}}, {"quantity": "Cl 2p3/2 binding energy from the Fermi level, in eV", "methods_and_checks": ["Plane-wave PAW DFT in VASP 6.6.1, as the difference of total energies with and without a core hole, corrected on a surface for the hole's periodic images. Each functional takes the same structure, which r²SCAN+rVV10 in our DFT code relaxed, mostly from a learned potential's proposal. Each element's binding energies are tied to one measured line, so the functionals' agreement on their size shows little, and it's their changes between members that test them. The runs have a frozen core, and on our test molecules r²SCAN's 2p shifts of Al, Si, P and S were on average 6 to 7% larger than all-electron PySCF's, by up to 0.6 eV, and some metals' were off by as large a share or more. A small shift whose initial- and final-state parts nearly cancel can be off by a larger one. A member with unlike atoms of an element gives the sort that its note names. Unless the quantity names an element, that atom can be of another element from one member to the next, as the one that binds comes first. Outside metals each face has its own zero, its vacuum level, so a change of binding energy between faces includes that of their potentials, and spectra wouldn't show it as it stands. Members can differ in their site and coverage, and their own records have the known errors."], "members": [{"member": "Cl", "note": "2p3/2 of Cl, bonded to 3 Cu of the surface; its sort is unchecked against measurements", "r²SCAN": 198.3, "RPBE": 198.37, "PBEsol": 198.38}, {"member": "O", "note": "2p3/2 of Cl in Cl2MoO, bonded to Mo, and to Cu of the surface; its own record has a doubt; its sort is unchecked against measurements", "r²SCAN": 198.77, "RPBE": 198.82, "PBEsol": 198.84}], "agreement": {"margin": 0.1, "all methods": {"on_each_member's_sign": {"agree": 2, "disagree": 0}, "on_each_pair's_order": {"agree": 1, "disagree": 0}}, "RPBE against r²SCAN": {"on_each_member's_sign": {"agree": 2, "disagree": 0}, "on_each_pair's_order": {"agree": 1, "disagree": 0}, "mean_difference": 0.06, "mean_absolute_difference_as_percent_of_the_mean_size": 0.0, "mean_absolute_difference_in_changes_between_members_as_percent_of_their_mean_size": 4.3}, "PBEsol against r²SCAN": {"on_each_member's_sign": {"agree": 2, "disagree": 0}, "on_each_pair's_order": {"agree": 1, "disagree": 0}, "mean_difference": 0.075, "mean_absolute_difference_as_percent_of_the_mean_size": 0.0, "mean_absolute_difference_in_changes_between_members_as_percent_of_their_mean_size": 2.1}}}, {"quantity": "O 1s binding energy from the Fermi level, in eV", "methods_and_checks": ["Plane-wave PAW DFT in VASP 6.6.1, as the difference of total energies with and without a core hole, corrected on a surface for the hole's periodic images. Each functional takes the same structure, which r²SCAN+rVV10 in our DFT code relaxed, mostly from a learned potential's proposal. Each element's binding energies are tied to one measured line, so the functionals' agreement on their size shows little, and it's their changes between members that test them. The runs have a frozen core, and on our test molecules r²SCAN's 2p shifts of Al, Si, P and S were on average 6 to 7% larger than all-electron PySCF's, by up to 0.6 eV, and some metals' were off by as large a share or more. A small shift whose initial- and final-state parts nearly cancel can be off by a larger one. A member with unlike atoms of an element gives the sort that its note names. Unless the quantity names an element, that atom can be of another element from one member to the next, as the one that binds comes first. Outside metals each face has its own zero, its vacuum level, so a change of binding energy between faces includes that of their potentials, and spectra wouldn't show it as it stands. Members can differ in their site and coverage, and their own records have the known errors."], "members": [{"member": "Cl", "note": "1s of O in ClMoO2, bonded to Mo, and to Cu of the surface; its sort is unchecked against measurements", "r²SCAN": 530.05, "RPBE": 530.08, "PBEsol": 530.25}, {"member": "O", "note": "1s of O, bonded to 3 Cu of the surface; its own record has a doubt; its sort is unchecked against measurements", "r²SCAN": 528.71, "RPBE": 528.84, "PBEsol": 529.06}], "agreement": {"margin": 0.1, "all methods": {"on_each_member's_sign": {"agree": 2, "disagree": 0}, "on_each_pair's_order": {"agree": 1, "disagree": 0}}, "RPBE against r²SCAN": {"on_each_member's_sign": {"agree": 2, "disagree": 0}, "on_each_pair's_order": {"agree": 1, "disagree": 0}, "mean_difference": 0.08, "mean_absolute_difference_as_percent_of_the_mean_size": 0.0, "mean_absolute_difference_in_changes_between_members_as_percent_of_their_mean_size": 7.5}, "PBEsol against r²SCAN": {"on_each_member's_sign": {"agree": 2, "disagree": 0}, "on_each_pair's_order": {"agree": 1, "disagree": 0}, "mean_difference": 0.275, "mean_absolute_difference_as_percent_of_the_mean_size": 0.1, "mean_absolute_difference_in_changes_between_members_as_percent_of_their_mean_size": 11.2}}}, {"quantity": "shift from the substrate's own line, of a surface atom that the species has changed, in eV", "methods_and_checks": ["Plane-wave PAW DFT in VASP 6.6.1, as the difference of total energies with and without a core hole, corrected on a surface for the hole's periodic images. Each functional takes the same structure, which r²SCAN+rVV10 in our DFT code relaxed, mostly from a learned potential's proposal. Each element's binding energies are tied to one measured line, so the functionals' agreement on their size shows little, and it's their changes between members that test them. The runs have a frozen core, and on our test molecules r²SCAN's 2p shifts of Al, Si, P and S were on average 6 to 7% larger than all-electron PySCF's, by up to 0.6 eV, and some metals' were off by as large a share or more. A small shift whose initial- and final-state parts nearly cancel can be off by a larger one. A member with unlike atoms of an element gives the sort that its note names. Unless the quantity names an element, that atom can be of another element from one member to the next, as the one that binds comes first. Outside metals each face has its own zero, its vacuum level, so a change of binding energy between faces includes that of their potentials, and spectra wouldn't show it as it stands. Members can differ in their site and coverage, and their own records have the known errors."], "members": [{"member": "Cl", "note": "2p3/2 of surface Cu bonded to 9 Cu, and to O of the species; its sort is unchecked against measurements", "r²SCAN": -0.13, "RPBE": -0.13, "PBEsol": -0.12}, {"member": "O", "note": "2p3/2 of surface Cu bonded to 9 Cu, and to O of the species; its own record has a doubt; its sort is unchecked against measurements", "r²SCAN": -0.42, "RPBE": -0.41, "PBEsol": -0.4}], "agreement": {"margin": 0.1, "all methods": {"on_each_member's_sign": {"agree": 2, "disagree": 0}, "on_each_pair's_order": {"agree": 1, "disagree": 0}}, "RPBE against r²SCAN": {"on_each_member's_sign": {"agree": 2, "disagree": 0}, "on_each_pair's_order": {"agree": 1, "disagree": 0}, "mean_difference": 0.005, "mean_absolute_difference_as_percent_of_the_mean_size": 1.8, "mean_absolute_difference_in_changes_between_members_as_percent_of_their_mean_size": 3.4}, "PBEsol against r²SCAN": {"on_each_member's_sign": {"agree": 2, "disagree": 0}, "on_each_pair's_order": {"agree": 1, "disagree": 0}, "mean_difference": 0.015, "mean_absolute_difference_as_percent_of_the_mean_size": 5.5, "mean_absolute_difference_in_changes_between_members_as_percent_of_their_mean_size": 3.4}}}]}